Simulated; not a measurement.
{"formula": "Sr2GaSbO6", "space_group": "I4/m", "property": "refractive index and optical absorption", "method": {"name": "r²SCAN by independent particles, moved to HSE06's gap, without excitons, local fields, phonons or spin–orbit coupling", "program": "dft", "known_error": "In our tests on 54 crystals with direct gaps over 1.2 eV, it missed the refractive index measured below the gap by 3% on average, while Abbe numbers were about a quarter too high, and absorption near the edge was often only half the measured."}, "notes": ["If p, d or f levels of Sb form a band edge, spin–orbit coupling mixes them, which can brighten a weak or forbidden transition, though not one that parity forbids.", "The onsets share the error of HSE06's gap. In our tests on 31 oxides and halides of Zn, Cd, Ga, In, Ge, Sn or Sb, HSE06's gap was nearly always narrower than the measured one, by 0.55 eV on average.", "The remaining notes are on the crystal's structure and ground state.", "The gap in r²SCAN is typically 20 to 30% too narrow, by our tests."], "values": {"refractive_index_at_long_wavelengths": 1.93, "electronic_permittivity": 3.72, "refractive_index_at_589_nm": 1.96, "refractive_index_at_589_nm_by_polarisation": {"across c": 1.96, "along c": 1.97}, "birefringence_at_long_wavelengths": 0.005, "birefringence_at_589_nm": 0.004, "abbe_number": 34, "onset_of_direct_absorption_at_1_per_μm_eV": 3.86, "onset_above_band_gap_eV": 0.62, "onset_of_direct_absorption_at_10_per_μm_eV": 4.75, "direct_absorption_at_589_nm_per_μm": 0, "efficiency_of_an_ideal_solar_cell_0.5_μm_thick_by_direct_absorption_percent": 0.2}, "structure": {"cell": {"a": 5.535, "c": 7.961}, "sites": [["Sr", "4d", 0, 0.5, 0.25], ["Ga", "2a", 0, 0, 0], ["Sb", "2b", 0, 0, 0.5], ["O", "4e", 0, 0, 0.2513], ["O", "8h", 0.2152, 0.2846, 0]], "relaxed_in": "r²SCAN", "starting_structure": "a calculated one from the Materials Project"}, "ground_state": {"method": "r²SCAN", "program": "dft", "energy_above_hull_meV_per_atom": 0, "magnetic_order": "none"}, "notes_on_the_results": {"notes": ["Every transition is moved up by 0.99 eV, which makes the least direct gap 3.24 eV, as in HSE06. That is also its band gap.", "The transition across r²SCAN's least direct gap, at Γ, is forbidden or nearly so: its Kane energy 2|p|²/m is under 0.01 eV. The first transition at that point whose mean Kane energy is 1 eV or more lies 0.67 eV higher.", "Direct absorption that is under 1 per μm, but can still matter in a thick piece, begins at the least direct gap of 3.24 eV.", "The polarisations' onsets lie close together: their spread, from where one reaches 1 per μm to where all do, is 0.02 eV.", "Up to 10 eV, the mean ε₂, smoothed, has a peak of 1.2 at 6.8 eV."]}, "run_times": {"this_property": ["HSE06 single point with band energies (10 atoms, 4×4×4 k-mesh, bands at 2 k-points): 13 s on 16 vCPUs (AMD EPYC).", "r²SCAN single point with independent-particle optics, 2 runs (10 atoms, 5×5×5 k-mesh): 13 s (1 k-point for the optics, 25 empty bands) and 3.4 min (39 empty bands) on 4 vCPUs (Intel Xeon).", "Together these used 18 vCPU-minutes."]}}